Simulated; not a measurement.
{"material": "amorphous Si₀.₇Zr₀.₃O₂ on Ge", "family": "amorphous insulators on silicon, germanium and other cubic channels", "design": {"channel": "Ge", "host": "Si", "guest": "Zr", "share": 0.3, "nitrogen": 0}, "what": "one periodic stack of amorphous Si₀.₇Zr₀.₃O₂ and Ge(001), with two interfaces", "formula": "Zr13Ge88O104Si31", "method": "A stack is periodic, with two abrupt interfaces on Ge(001), and has no native oxide, interlayer, hydrogen or fixed charge. The insulator has just enough extra anions to take the electrons of the faces' cut bonds. The insulator was melted and quenched between the faces by the learned potential PET-MAD, with every mass set to 25 u, under restraints that keep the channel whole, its back bonds free of anions, the anions apart and the film unpolarised. Then r²SCAN relaxed it for up to about eight steps at one k-point, with the channel's inner planes held, and lined up the two sides by the potentials at their atoms. The insulator's edges are medians over 6 cells of the glass alone, which PET-MAD quenched and r²SCAN relaxed. They are from PBE0 with 1/ε∞ of exact exchange, in one snapshot of PET-MAD's zero-point and 300 K vibrations. The channel's edges are HSE06's at r²SCAN's lattice, with the valence edge raised as spin–orbit coupling raises r²SCAN's. The code is our DFT code, but for the channel's lattice and spin–orbit shift and the glass's ε∞, which are VASP's.", "check_against_measurements": {"summary": "This method failed its check, against internal photoemission from one group on 12 channels and photoemission from seven groups on silicon. Between channels, a change in the insulator's conduction edge over the channel's valence edge was 0.68 eV off (root mean square), where 0.5 was allowed and predicting no change gives 0.70. A change of insulator was 0.69 eV off for electrons, against 0.64, and 0.87 for holes, against 0.92. Without silica, both were about twice as far off as predicting no change. Against internal photoemission, the conduction edges of insulators other than silica lay 0.5 eV too low on silicon, on average, and 0.5 eV too high on germanium. Barriers for holes were 0.7 eV too high on average, and Al₂O₃'s and HfO₂'s on silicon 0.9 to 2.3 eV too high. Nine of the alloy channels weren't compared, SiGe among them. The channel's gap, which the barrier for electrons subtracts, is unchecked, as are the density, the permittivity and the bonds.", "properties": {}}, "caveats": ["The potential feels no long-range field, and it sets where the ions near the interface end up, and so the interface's dipole. Melting eight pairs again in r²SCAN moved their mean barriers by up to 0.7 eV, and the standard errors leave that out.", "A stack has a gap if r²SCAN gives it over 0.3 eV at its one k-point. The others are averaged in, and the mean is unsound if they are the majority.", "By our own rule, a cell is partly crystallised if its cations' strongest Bragg peak is over half a perfect crystal's. Glassy ones have 0.15 to 0.4 of it, and some lie between.", "The hybrid's gaps of these glasses can miss those of real films by about 2 eV either way. Silica's is 9.9 eV against a measured 8.9 (Afanas'ev and Stesmans, 2000)."], "this_stack": {"electron_barrier_ev": 4.593, "hole_barrier_ev": 2.979, "r2scan_gap_at_one_k_point_ev": 0.402}, "mean_of_all_stacks": {"electron_barrier_ev": 3.695, "hole_barrier_ev": 3.878, "percent_with_a_gap": 90.0}, "partly_crystallised": false, "strongest_bragg_peak_of_the_cations": 0.212, "mean_atom_of_the_channel_faces": {"bonds_to_insulator_anions": 1.875, "bonds_to_insulator_cations": 0.0, "bonds_along_the_face": 0.125, "share_with_under_four_bonds": 0.062}, "largest_force_left_ev_angstrom": 0.132, "quench_ps": 13.8, "structure_from_learned_potential": {"lattice_angstrom": [[11.361, 0.0, 0.0], [0.0, 11.361, 0.0], [0.0, 0.0, 33.503]], "sites_fractional": [["Ge", 0.9726, 0.9773, 0.4211], ["Ge", 0.3031, 0.2885, 0.4268], ["Ge", 0.9832, 0.4827, 0.4267], ["Ge", 0.2732, 0.7569, 0.4191], ["Ge", 0.4653, 0.9727, 0.4379], ["Ge", 0.7749, 0.2651, 0.4259], ["Ge", 0.5016, 0.5021, 0.4115], ["Ge", 0.7751, 0.7607, 0.4317], ["Ge", 0.1312, 0.3726, 0.3871], ["Ge", 0.3805, 0.1211, 0.3867], ["Ge", 0.1235, 0.8714, 0.3827], ["Ge", 0.3833, 0.6352, 0.3734], ["Ge", 0.633, 0.365, 0.3799], ["Ge", 0.8726, 0.1238, 0.3808], ["Ge", 0.6226, 0.8754, 0.3913], ["Ge", 0.8762, 0.6247, 0.3837], ["Ge", 0.0042, 0.2508, 0.3414], ["Ge", 0.2491, 0.0022, 0.3418], ["Ge", 0.0003, 0.7481, 0.3399], ["Ge", 0.2478, 0.4999, 0.3401], ["Ge", 0.5014, 0.2432, 0.34], ["Ge", 0.7425, 0.998, 0.342], ["Ge", 0.512, 0.7626, 0.3387], ["Ge", 0.7516, 0.5005, 0.3399], ["Ge", 0.125, 0.125, 0.2967], ["Ge", 0.375, 0.375, 0.2967], ["Ge", 0.125, 0.625, 0.2967], ["Ge", 0.375, 0.875, 0.2967], ["Ge", 0.625, 0.125, 0.2967], ["Ge", 0.875, 0.375, 0.2967], ["Ge", 0.625, 0.625, 0.2967], ["Ge", 0.875, 0.875, 0.2967], ["Ge", 0.0, 0.0, 0.2543], ["Ge", 0.25, 0.25, 0.2543], ["Ge", 0.0, 0.5, 0.2543], ["Ge", 0.25, 0.75, 0.2543], ["Ge", 0.5, 0.0, 0.2543], ["Ge", 0.75, 0.25, 0.2543], ["Ge", 0.5, 0.5, 0.2543], ["Ge", 0.75, 0.75, 0.2543], ["Ge", 0.125, 0.375, 0.2119], ["Ge", 0.375, 0.125, 0.2119], ["Ge", 0.125, 0.875, 0.2119], ["Ge", 0.375, 0.625, 0.2119], ["Ge", 0.625, 0.375, 0.2119], ["Ge", 0.875, 0.125, 0.2119], ["Ge", 0.625, 0.875, 0.2119], ["Ge", 0.875, 0.625, 0.2119], ["Ge", 0.0, 0.25, 0.1695], ["Ge", 0.25, 0.0, 0.1695], ["Ge", 0.0, 0.75, 0.1695], ["Ge", 0.25, 0.5, 0.1695], ["Ge", 0.5, 0.25, 0.1695], ["Ge", 0.75, 0.0, 0.1695], ["Ge", 0.5, 0.75, 0.1695], ["Ge", 0.75, 0.5, 0.1695], ["Ge", 0.125, 0.125, 0.1272], ["Ge", 0.375, 0.375, 0.1272], ["Ge", 0.125, 0.625, 0.1272], ["Ge", 0.375, 0.875, 0.1272], ["Ge", 0.625, 0.125, 0.1272], ["Ge", 0.875, 0.375, 0.1272], ["Ge", 0.625, 0.625, 0.1272], ["Ge", 0.875, 0.875, 0.1272], ["Ge", 0.9939, 0.0026, 0.0829], ["Ge", 0.2474, 0.2565, 0.0848], ["Ge", 0.9918, 0.5084, 0.0889], ["Ge", 0.2488, 0.7538, 0.087], ["Ge", 0.4999, 0.0076, 0.0836], ["Ge", 0.7497, 0.2473, 0.085], ["Ge", 0.4957, 0.502, 0.0844], ["Ge", 0.7479, 0.7595, 0.0826], ["Ge", 0.11, 0.3814, 0.0484], ["Ge", 0.3798, 0.146, 0.0402], ["Ge", 0.131, 0.8809, 0.044], ["Ge", 0.3688, 0.6303, 0.0443], ["Ge", 0.6231, 0.3754, 0.0454], ["Ge", 0.8773, 0.1352, 0.0391], ["Ge", 0.633, 0.8952, 0.0392], ["Ge", 0.8879, 0.6405, 0.0441], ["Ge", 0.0008, 0.269, 0.9936], ["Ge", 0.2749, 0.9926, 0.0026], ["Ge", 0.0521, 0.7205, 0.0025], ["Ge", 0.1957, 0.5449, 0.0108], ["Ge", 0.5495, 0.2921, 0.9814], ["Ge", 0.7191, 0.059, 0.9925], ["Ge", 0.4814, 0.7767, 0.0074], ["Ge", 0.7817, 0.48, 0.0137], ["O", 0.7962, 0.0245, 0.7864], ["O", 0.3962, 0.5928, 0.7556], ["O", 0.1883, 0.8129, 0.66], ["O", 0.3785, 0.882, 0.99], ["O", 0.3582, 0.2467, 0.4736], ["O", 0.7128, 0.5222, 0.9702], ["O", 0.821, 0.4753, 0.8268], ["O", 0.8743, 0.3626, 0.9999], ["O", 0.534, 0.8913, 0.8507], ["O", 0.9155, 0.1911, 0.5128], ["O", 0.1799, 0.5066, 0.7443], ["Si", 0.2338, 0.1884, 0.5497], ["Zr", 0.7312, 0.2187, 0.6175], ["O", 0.5872, 0.1736, 0.6453], ["O", 0.6485, 0.6273, 0.548], ["Zr", 0.5167, 0.6916, 0.5955], ["O", 0.1497, 0.3382, 0.6758], ["Si", 0.3689, 0.2832, 0.8254], ["O", 0.9302, 0.9286, 0.6513], ["O", 0.1398, 0.1756, 0.5138], ["O", 0.5824, 0.1403, 0.9948], ["O", 0.0172, 0.7878, 0.9562], ["O", 0.8773, 0.3759, 0.4416], ["Zr", 0.3744, 0.1036, 0.7486], ["O", 0.3542, 0.3971, 0.7953], ["Si", 0.1485, 0.5636, 0.8701], ["O", 0.3867, 0.185, 0.6913], ["Si", 0.813, 0.0062, 0.6561], ["Zr", 0.0822, 0.932, 0.6802], ["O", 0.1631, 0.8796, 0.8131], ["O", 0.8136, 0.0561, 0.8644], ["O", 0.5918, 0.5622, 0.4488], ["Si", 0.6014, 0.738, 0.9259], ["Si", 0.241, 0.6873, 0.564], ["O", 0.6047, 0.0897, 0.8924], ["O", 0.4909, 0.0042, 0.4889], ["O", 0.5597, 0.4266, 0.761], ["O", 0.7239, 0.5849, 0.7677], ["O", 0.5824, 0.3256, 0.9338], ["O", 0.3029, 0.9411, 0.7537], ["Zr", 0.675, 0.9576, 0.7495], ["Si", 0.8984, 0.3047, 0.7705], ["O", 0.572, 0.5662, 0.6303], ["O", 0.2892, 0.6262, 0.6869], ["O", 0.4128, 0.1681, 0.8026], ["O", 0.0041, 0.0375, 0.8258], ["O", 0.764, 0.3926, 0.5156], ["O", 0.3611, 0.8581, 0.4463], ["O", 0.2397, 0.2577, 0.8451], ["O", 0.8705, 0.8809, 0.445], ["O", 0.6477, 0.8145, 0.5884], ["Si", 0.7712, 0.5604, 0.9275], ["O", 0.3272, 0.078, 0.5443], ["O", 0.0247, 0.5468, 0.4732], ["O", 0.2248, 0.8442, 0.9222], ["Si", 0.3181, 0.3753, 0.9513], ["Si", 0.279, 0.7112, 0.6481], ["O", 0.2005, 0.7216, 0.7565], ["O", 0.1684, 0.0733, 0.6731], ["Zr", 0.768, 0.7647, 0.537], ["Si", 0.4166, 0.309, 0.5136], ["O", 0.7335, 0.0108, 0.6131], ["O", 0.409, 0.758, 0.6363], ["Si", 0.4725, 0.2473, 0.6582], ["O", 0.7213, 0.2101, 0.472], ["Si", 0.1225, 0.6428, 0.4875], ["Zr", 0.5262, 0.4614, 0.8905], ["O", 0.7014, 0.489, 0.893], ["O", 0.9701, 0.2272, 0.7386], ["O", 0.7576, 0.7, 0.4809], ["Si", 0.1876, 0.867, 0.7656], ["Si", 0.4641, 0.0729, 0.5308], ["O", 0.224, 0.4533, 0.8846], ["O", 0.5361, 0.011, 0.5672], ["O", 0.1669, 0.8129, 0.5615], ["O", 0.8439, 0.1461, 0.6556], ["O", 0.9025, 0.5122, 0.9213], ["Si", 0.7427, 0.1252, 0.8992], ["Si", 0.094, 0.9507, 0.8477], ["Zr", 0.8875, 0.3924, 0.8751], ["Si", 0.8705, 0.086, 0.8212], ["O", 0.5092, 0.2078, 0.5278], ["O", 0.5381, 0.6664, 0.8903], ["Si", 0.4542, 0.4931, 0.7846], ["O", 0.9297, 0.6617, 0.7909], ["O", 0.8771, 0.2312, 0.8128], ["Zr", 0.1216, 0.322, 0.7332], ["Si", 0.0473, 0.8397, 0.5362], ["O", 0.5031, 0.5619, 0.824], ["Si", 0.1814, 0.3145, 0.8845], ["O", 0.2578, 0.2736, 0.9241], ["O", 0.2293, 0.2096, 0.7526], ["O", 0.0418, 0.3009, 0.8882], ["O", 0.7413, 0.7011, 0.9273], ["Si", 0.0963, 0.7848, 0.915], ["O", 0.3825, 0.2602, 0.6215], ["Si", 0.262, 0.9812, 0.9142], ["O", 0.4623, 0.3316, 0.8585], ["Zr", 0.6418, 0.5114, 0.5035], ["O", 0.3817, 0.6945, 0.5565], ["Zr", 0.0747, 0.571, 0.7924], ["O", 0.2241, 0.6518, 0.4539], ["O", 0.7867, 0.2587, 0.8958], ["O", 0.6047, 0.8153, 0.7739], ["O", 0.7361, 0.2026, 0.5578], ["Si", 0.6226, 0.46, 0.6572], ["O", 0.076, 0.9042, 0.7386], ["O", 0.5462, 0.0614, 0.7441], ["O", 0.0208, 0.9793, 0.5315], ["O", 0.5159, 0.3765, 0.6729], ["O", 0.3048, 0.3129, 0.5435], ["O", 0.7396, 0.6971, 0.8355], ["O", 0.2263, 0.6389, 0.6097], ["O", 0.7783, 0.3587, 0.7524], ["O", 0.4914, 0.4287, 0.512], ["Zr", 0.5752, 0.736, 0.8253], ["Si", 0.6623, 0.954, 0.576], ["Zr", 0.2275, 0.2148, 0.6457], ["O", 0.123, 0.6481, 0.9075], ["O", 0.0335, 0.854, 0.8784], ["O", 0.0017, 0.4074, 0.777], ["O", 0.0664, 0.7749, 0.4927], ["O", 0.7765, 0.0709, 0.9443], ["O", 0.7173, 0.3864, 0.631], ["O", 0.2013, 0.6269, 0.831], ["O", 0.2087, 0.4505, 0.9696], ["O", 0.226, 0.0464, 0.9565], ["Si", 0.784, 0.249, 0.5152], ["O", 0.1775, 0.6039, 0.5304], ["Si", 0.6875, 0.4662, 0.7442], ["O", 0.1648, 0.1864, 0.5911], ["O", 0.6854, 0.5042, 0.6979], ["Si", 0.2717, 0.613, 0.7338], ["O", 0.0293, 0.5107, 0.85], ["O", 0.9319, 0.7737, 0.5549], ["Si", 0.532, 0.9669, 0.8911], ["O", 0.1828, 0.0253, 0.8769], ["O", 0.5388, 0.6973, 0.9678], ["O", 0.0347, 0.064, 0.4587], ["O", 0.5917, 0.8804, 0.9251], ["Si", 0.8068, 0.6041, 0.8068], ["O", 0.7402, 0.957, 0.6936], ["O", 0.3741, 0.427, 0.4285], ["O", 0.4078, 0.472, 0.9343], ["O", 0.39, 0.3009, 0.9881], ["O", 0.3989, 0.9977, 0.9053], ["Si", 0.023, 0.1011, 0.5053], ["O", 0.737, 0.9356, 0.5353]]}, "structure_after_r2scan": {"lattice_angstrom": [[11.361, 0.0, 0.0], [0.0, 11.361, 0.0], [0.0, 0.0, 33.503]], "sites_fractional": [["Ge", 0.9821, 0.9782, 0.4175], ["Ge", 0.2916, 0.2831, 0.423], ["Ge", 0.977, 0.4728, 0.423], ["Ge", 0.2701, 0.7503, 0.4153], ["Ge", 0.4648, 0.963, 0.4318], ["Ge", 0.7705, 0.2584, 0.4217], ["Ge", 0.5038, 0.4921, 0.4112], ["Ge", 0.7777, 0.7675, 0.427], ["Ge", 0.1283, 0.3716, 0.3842], ["Ge", 0.3779, 0.1181, 0.3858], ["Ge", 0.1247, 0.8668, 0.3798], ["Ge", 0.3879, 0.6292, 0.3734], ["Ge", 0.6335, 0.3623, 0.3773], ["Ge", 0.8765, 0.1221, 0.3788], ["Ge", 0.623, 0.8729, 0.3883], ["Ge", 0.8746, 0.6225, 0.3829], ["Ge", 0.0036, 0.2508, 0.3392], ["Ge", 0.2495, 0.0004, 0.3402], ["Ge", 0.9979, 0.7451, 0.3384], ["Ge", 0.2488, 0.499, 0.3392], ["Ge", 0.4983, 0.2414, 0.3389], ["Ge", 0.7437, 0.9977, 0.3404], ["Ge", 0.5106, 0.76, 0.3372], ["Ge", 0.7511, 0.5003, 0.3385], ["Ge", 0.125, 0.125, 0.2967], ["Ge", 0.375, 0.375, 0.2967], ["Ge", 0.125, 0.625, 0.2967], ["Ge", 0.375, 0.875, 0.2967], ["Ge", 0.625, 0.125, 0.2967], ["Ge", 0.875, 0.375, 0.2967], ["Ge", 0.625, 0.625, 0.2967], ["Ge", 0.875, 0.875, 0.2967], ["Ge", 0.0, 0.0, 0.2543], ["Ge", 0.25, 0.25, 0.2543], ["Ge", 0.0, 0.5, 0.2543], ["Ge", 0.25, 0.75, 0.2543], ["Ge", 0.5, 0.0, 0.2543], ["Ge", 0.75, 0.25, 0.2543], ["Ge", 0.5, 0.5, 0.2543], ["Ge", 0.75, 0.75, 0.2543], ["Ge", 0.125, 0.375, 0.2119], ["Ge", 0.375, 0.125, 0.2119], ["Ge", 0.125, 0.875, 0.2119], ["Ge", 0.375, 0.625, 0.2119], ["Ge", 0.625, 0.375, 0.2119], ["Ge", 0.875, 0.125, 0.2119], ["Ge", 0.625, 0.875, 0.2119], ["Ge", 0.875, 0.625, 0.2119], ["Ge", 0.0, 0.25, 0.1695], ["Ge", 0.25, 0.0, 0.1695], ["Ge", 0.0, 0.75, 0.1695], ["Ge", 0.25, 0.5, 0.1695], ["Ge", 0.5, 0.25, 0.1695], ["Ge", 0.75, 0.0, 0.1695], ["Ge", 0.5, 0.75, 0.1695], ["Ge", 0.75, 0.5, 0.1695], ["Ge", 0.125, 0.125, 0.1272], ["Ge", 0.375, 0.375, 0.1272], ["Ge", 0.125, 0.625, 0.1272], ["Ge", 0.375, 0.875, 0.1272], ["Ge", 0.625, 0.125, 0.1272], ["Ge", 0.875, 0.375, 0.1272], ["Ge", 0.625, 0.625, 0.1272], ["Ge", 0.875, 0.875, 0.1272], ["Ge", 0.9998, 0.9964, 0.0831], ["Ge", 0.2488, 0.2534, 0.0856], ["Ge", 0.9849, 0.5133, 0.0891], ["Ge", 0.251, 0.7497, 0.0861], ["Ge", 0.4978, 0.0137, 0.0807], ["Ge", 0.7515, 0.246, 0.0848], ["Ge", 0.4979, 0.4992, 0.084], ["Ge", 0.7481, 0.7586, 0.0825], ["Ge", 0.1228, 0.3945, 0.0534], ["Ge", 0.36, 0.1431, 0.0345], ["Ge", 0.1305, 0.8711, 0.0417], ["Ge", 0.3695, 0.6235, 0.0426], ["Ge", 0.6284, 0.3749, 0.0437], ["Ge", 0.8698, 0.1148, 0.0397], ["Ge", 0.627, 0.8871, 0.0384], ["Ge", 0.8829, 0.6393, 0.0406], ["Ge", 0.9841, 0.2795, 0.0161], ["Ge", 0.2683, 0.9783, 0.9976], ["Ge", 0.0519, 0.7105, 0.0003], ["Ge", 0.1991, 0.5385, 0.0077], ["Ge", 0.559, 0.2796, 0.9816], ["Ge", 0.7173, 0.0385, 0.9912], ["Ge", 0.4778, 0.7701, 0.0053], ["Ge", 0.779, 0.4805, 0.009], ["O", 0.7839, 0.0178, 0.7849], ["O", 0.3895, 0.5675, 0.745], ["O", 0.179, 0.8046, 0.654], ["O", 0.3801, 0.8766, 0.9852], ["O", 0.3031, 0.2549, 0.4739], ["O", 0.7087, 0.5035, 0.9641], ["O", 0.8267, 0.457, 0.8279], ["O", 0.8841, 0.3713, 0.9929], ["O", 0.5362, 0.8824, 0.8481], ["O", 0.8959, 0.164, 0.5044], ["O", 0.1701, 0.4847, 0.7397], ["Si", 0.2243, 0.1424, 0.5515], ["Zr", 0.7191, 0.2013, 0.6121], ["O", 0.5704, 0.1595, 0.6366], ["O", 0.6367, 0.6061, 0.5447], ["Zr", 0.5077, 0.673, 0.5942], ["O", 0.1294, 0.3133, 0.6709], ["Si", 0.3722, 0.2727, 0.8225], ["O", 0.9233, 0.9197, 0.6476], ["O", 0.1133, 0.1525, 0.5222], ["O", 0.59, 0.1295, 0.9942], ["O", 0.0212, 0.7706, 0.9529], ["O", 0.872, 0.3674, 0.4383], ["Zr", 0.3636, 0.0869, 0.7459], ["O", 0.354, 0.3867, 0.7928], ["Si", 0.1586, 0.5407, 0.868], ["O", 0.3839, 0.1633, 0.6876], ["Si", 0.8031, 0.9919, 0.6529], ["Zr", 0.0734, 0.9179, 0.6785], ["O", 0.1545, 0.8528, 0.8098], ["O", 0.8114, 0.0391, 0.8639], ["O", 0.5855, 0.5346, 0.4533], ["Si", 0.5909, 0.7227, 0.9237], ["Si", 0.2348, 0.6738, 0.5591], ["O", 0.6042, 0.0761, 0.8922], ["O", 0.4993, 0.988, 0.4823], ["O", 0.5591, 0.4171, 0.7578], ["O", 0.7374, 0.5623, 0.7654], ["O", 0.5711, 0.3017, 0.9321], ["O", 0.2894, 0.9245, 0.7506], ["Zr", 0.6675, 0.9451, 0.7469], ["Si", 0.8934, 0.2846, 0.7703], ["O", 0.5684, 0.5499, 0.6301], ["O", 0.2632, 0.6073, 0.6808], ["O", 0.4117, 0.1575, 0.7986], ["O", 0.9949, 0.0102, 0.8219], ["O", 0.7446, 0.3653, 0.5135], ["O", 0.3558, 0.8547, 0.4414], ["O", 0.2469, 0.2442, 0.8449], ["O", 0.8723, 0.8873, 0.4386], ["O", 0.6307, 0.7989, 0.5843], ["Si", 0.7602, 0.5448, 0.9204], ["O", 0.3184, 0.0443, 0.5339], ["O", 0.0259, 0.5271, 0.4693], ["O", 0.2269, 0.8223, 0.9163], ["Si", 0.3196, 0.3502, 0.9566], ["Si", 0.2637, 0.6968, 0.6434], ["O", 0.1973, 0.6986, 0.7534], ["O", 0.1636, 0.0589, 0.6808], ["Zr", 0.7564, 0.7435, 0.5331], ["Si", 0.3808, 0.2906, 0.5134], ["O", 0.721, 0.9914, 0.6104], ["O", 0.3971, 0.738, 0.6337], ["Si", 0.4658, 0.2369, 0.6559], ["O", 0.7055, 0.1962, 0.4653], ["Si", 0.1201, 0.6268, 0.4826], ["Zr", 0.5107, 0.4462, 0.8935], ["O", 0.6794, 0.4738, 0.8891], ["O", 0.9613, 0.2035, 0.7384], ["O", 0.7511, 0.713, 0.4752], ["Si", 0.1786, 0.8433, 0.7622], ["Si", 0.4576, 0.0536, 0.5232], ["O", 0.2416, 0.438, 0.8856], ["O", 0.5301, 1.0, 0.5609], ["O", 0.1578, 0.7969, 0.5548], ["O", 0.829, 0.1328, 0.6518], ["O", 0.8918, 0.4994, 0.9133], ["Si", 0.7426, 0.1096, 0.899], ["Si", 0.0864, 0.9254, 0.8441], ["Zr", 0.9004, 0.3659, 0.873], ["Si", 0.8646, 0.0679, 0.8202], ["O", 0.4858, 0.1926, 0.5172], ["O", 0.5201, 0.6501, 0.8899], ["Si", 0.4499, 0.4841, 0.7789], ["O", 0.9361, 0.6416, 0.7931], ["O", 0.8799, 0.2143, 0.8139], ["Zr", 0.108, 0.3024, 0.7288], ["Si", 0.0344, 0.8161, 0.5307], ["O", 0.4931, 0.5657, 0.8156], ["Si", 0.1952, 0.2986, 0.8856], ["O", 0.2722, 0.2545, 0.9249], ["O", 0.2284, 0.2048, 0.7489], ["O", 0.0559, 0.2843, 0.891], ["O", 0.7306, 0.6855, 0.9216], ["Si", 0.0974, 0.7624, 0.9113], ["O", 0.3677, 0.2684, 0.6232], ["Si", 0.2579, 0.9613, 0.9089], ["O", 0.4644, 0.3235, 0.8558], ["Zr", 0.61, 0.4744, 0.5076], ["O", 0.3764, 0.6808, 0.5534], ["Zr", 0.0787, 0.5491, 0.7908], ["O", 0.2195, 0.6401, 0.4482], ["O", 0.7901, 0.2424, 0.8961], ["O", 0.6041, 0.799, 0.7707], ["O", 0.7188, 0.1714, 0.5519], ["Si", 0.6234, 0.4425, 0.6557], ["O", 0.0641, 0.8735, 0.7355], ["O", 0.5335, 0.0411, 0.7396], ["O", 0.998, 0.9527, 0.5258], ["O", 0.5215, 0.3569, 0.6738], ["O", 0.2877, 0.2712, 0.5488], ["O", 0.737, 0.6768, 0.8333], ["O", 0.2134, 0.6264, 0.6043], ["O", 0.7704, 0.3328, 0.7529], ["O", 0.4498, 0.4139, 0.5154], ["Zr", 0.5746, 0.7252, 0.8227], ["Si", 0.6528, 0.9378, 0.5722], ["Zr", 0.2253, 0.1902, 0.6469], ["O", 0.1218, 0.6247, 0.9047], ["O", 0.0294, 0.829, 0.8753], ["O", 0.9938, 0.3901, 0.7738], ["O", 0.0576, 0.7556, 0.4867], ["O", 0.7783, 0.0535, 0.9437], ["O", 0.708, 0.3691, 0.6254], ["O", 0.2068, 0.6067, 0.8291], ["O", 0.2035, 0.416, 0.974], ["O", 0.2162, 0.0249, 0.9509], ["Si", 0.7661, 0.2226, 0.51], ["O", 0.1781, 0.5883, 0.5248], ["Si", 0.6903, 0.4472, 0.7424], ["O", 0.1786, 0.115, 0.5954], ["O", 0.6957, 0.4817, 0.6954], ["Si", 0.2605, 0.591, 0.7279], ["O", 0.0465, 0.4749, 0.8472], ["O", 0.9229, 0.7444, 0.5494], ["Si", 0.5291, 0.9548, 0.889], ["O", 0.1769, 0.0029, 0.8717], ["O", 0.5391, 0.6851, 0.9675], ["O", 0.0485, 0.0541, 0.457], ["O", 0.5817, 0.8654, 0.9233], ["Si", 0.8103, 0.5836, 0.8066], ["O", 0.7324, 0.9431, 0.6908], ["O", 0.3762, 0.4124, 0.4235], ["O", 0.4097, 0.452, 0.9447], ["O", 0.3924, 0.2682, 0.9932], ["O", 0.3938, 0.9867, 0.9005], ["Si", 0.0092, 0.0787, 0.503], ["O", 0.7329, 0.9157, 0.533]]}, "definitions": "The barrier for holes is the channel's valence edge less the insulator's, and that for electrons is the insulator's conduction edge less the channel's. By our own rule, the glass's valence edge passes over one filled level for every 20 anions, which in oxides usually puts it 0.2 to 0.7 eV under the highest, and with nitrogen can put it further. Its conduction edge passes over up to as many empty levels that are spread over fewer than ten atoms.", "run_times": ["r²SCAN and HSE06 on the channel's crystal in our DFT code (8 atoms): 44 s on 16 vCPUs (Intel Xeon).", "melt, quench and vibrations of the glass with PET-MAD, 6 runs (111 atoms): 1,100 to 2,789 s each on 4 vCPUs (AMD EPYC, Intel Xeon).", "r²SCAN relaxation of the glass in our DFT code, 6 runs (111 atoms): 137 to 367 s each on 16 vCPUs (AMD EPYC, Intel Xeon).", "levels of the glass in our DFT code, once with HSE06 and twice with dielectric-dependent PBE0, 6 runs (111 atoms): 236 to 490 s each on 16 vCPUs (AMD EPYC, Intel Xeon).", "melt and quench of the insulator on the channel with PET-MAD, 10 runs (236 atoms): 626 to 1,889 s each on 16 vCPUs (AMD EPYC, Intel Xeon).", "r²SCAN relaxation of the stack in our DFT code, 10 runs (236 atoms): 250 to 776 s each on 16 vCPUs (AMD EPYC, Intel Xeon)."]}